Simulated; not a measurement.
{"material": "amorphous SiO₂/largely crystalline HfO₂ with an oxide layer of 50% Ga and 50% Sr", "family": "dipole layers between amorphous silica and largely crystalline hafnia", "design": {"dopant": "Sr", "codopant": "Ga", "share": 50}, "added_cations_1e14_per_cm2": {"Ga": 3.63, "Sr": 3.63}, "method": "Learned potentials made this structure. NEP89 quenched the two films, and PET-MAD relaxed them, and then, with every mass set to 25 u, melted the middle of the stack at 5000 K, held it at 3200 K for 4.5 ps, cooled it to 1400 K in 9 ps and then to 100 K, and relaxed it. r²SCAN at 500 eV (PAW, Γ point, dipole correction) then relaxed it for up to 12 steps, towards 0.12 eV/Å. Atoms tagged 0 stayed where the potentials put them, and those tagged 2 moved as one body. The undoped stacks' and crystalline oxides' values were calculated beforehand in the DFT code, with the same PAW files. A threshold shift is the vacuum step of a blank, which is the same stack with a layer of HfO₂, less this stack's.", "check_against_measurements": "This method missed its check: for six elements, differences between mean shifts were 0.32 V off, where 0.25 was allowed and predicting no change gives 0.44. That supports a large change's direction, and not its size. The other quantities are unchecked. No measured shift was compared for Ga. Measured with Sr alone, in other stacks: the most negative of five caps of unknown dose (Kirsch et al., Applied Physics Letters, 2008), whose shifts were 0.25 to 0.6 V in size (Sivasubramani et al., VLSI Symposium 2007).", "limits": "There is no silicon channel, gate metal or fixed charge, and the layer was put at the interface by hand. The potentials have no explicit long-range electrostatics. PET-MAD's energies favour large dipoles more than r²SCAN's do, so it probably exaggerates differences between layers. The slab's free faces can set its gap. The melt's height is fixed by an assumed volume for each oxide, which the added thickness mostly repeats.", "note": "This is one small glass. Its step scatters from glass to glass by 0.6 to 1.2 V, depending on the layer, so only the mean of many is a prediction. A state's shares are as the DFT code divides it among the atoms, and another division would give other shares.", "zero_of_the_shifts": "The blank only adds HfO₂ to HfO₂, which should shift nothing, yet its vacuum step lies 0.26 ± 0.05 V from that of the stack with no layer, for an unknown cause. So the zero of these shifts is unsure by about that much, and those from the blank were mostly more negative than the measured ones.", "threshold_shift_of_all_cells_V": {"mean": -0.615, "standard_error": 0.08, "cells": 128, "mean_from_the_stack_with_no_layer": -0.35}, "r2SCAN": {"vacuum_step_hafnia_less_silica_eV": -2.239, "slab_gap_eV": 2.997, "highest_filled_state_shares": {"O": 0.94, "Si": 0.04, "Hf": 0.0, "Ga": 0.0, "Sr": 0.02}, "lowest_empty_state_shares": {"O": 0.39, "Si": 0.0, "Hf": 0.61, "Ga": 0.0, "Sr": 0.0}, "threshold_shift_V": 1.212, "largest_force_left_eV_per_angstrom": 0.109, "dopants": {"Ga": {"effective_coordination_number": 4.29, "oxygen_bond_angstrom": 1.884, "share_of_its_oxygens_on_Si": 0.47, "share_of_its_oxygens_on_Hf": 0.59}, "Sr": {"effective_coordination_number": 4.64, "oxygen_bond_angstrom": 2.487, "share_of_its_oxygens_on_Si": 0.81, "share_of_its_oxygens_on_Hf": 0.25}}, "Si_O_Si_bridges": 40, "oxygens_on_one_Si": 16, "O_O_bonds": 0}, "structure_from_the_learned_potentials": {"cell_angstrom": [10.5, 10.5, 28.0], "elements": "O Si O Si O O O O O O Si O Si O O O O Si O Si O O O Si O O Si O O O O Si Si Si O O Si O Si O O O O O O O Si Si Si O Si O Si Si O Si O O O O Si O Si Si O O O O O O Si O O Hf O O O O O O O Hf O O Hf O O Hf Hf Hf Hf O O O O O Hf O O O O O Hf O Hf Hf Hf O Hf O Hf Hf O O O Hf O Hf Hf O O O O Hf O O O O O O Hf O O Hf O O Hf O O Hf Hf O O O O Ga O Sr O Sr Ga O O Sr O O Ga Sr Ga O O O", "tags": "100011000101101101011011100110011111000111001110001001111000010000000100112112122211122211122211212112212121122112112112212212222112221121122211111111111111111111", "positions_angstrom": [[1.297, 3.122, 9.972], [8.499, 0.38, 6.226], [6.005, 5.307, 7.818], [9.253, 5.872, 6.761], [2.373, 1.637, 14.145], [6.977, 3.59, 9.687], [2.183, 1.842, 8.006], [8.112, 10.235, 7.669], [0.698, 2.908, 6.086], [6.133, 9.244, 9.341], [9.8, 2.844, 6.933], [9.834, 7.883, 10.554], [0.989, 1.803, 9.114], [5.594, 0.103, 7.199], [0.126, 5.546, 9.642], [3.362, 10.198, 11.457], [1.512, 9.627, 7.675], [7.526, 2.252, 10.434], [10.091, 1.973, 8.27], [9.334, 6.569, 9.654], [4.856, 5.828, 11.903], [7.318, 10.379, 5.214], [6.92, 1.167, 9.391], [3.946, 4.701, 11.261], [6.675, 1.834, 11.789], [7.854, 5.862, 5.928], [1.434, 7.113, 5.911], [10.363, 7.316, 13.265], [2.565, 8.544, 9.66], [1.994, 0.681, 5.646], [9.397, 4.352, 7.299], [10.16, 8.414, 12.055], [2.053, 9.72, 10.702], [1.034, 4.611, 10.578], [9.071, 9.452, 12.622], [4.49, 4.064, 9.751], [5.011, 2.874, 6.011], [5.503, 6.865, 5.71], [4.252, 7.87, 5.718], [9.082, 2.378, 10.859], [6.092, 3.096, 14.08], [1.23, 0.478, 10.015], [9.069, 6.907, 8.024], [4.816, 9.271, 5.002], [8.403, 3.784, 12.886], [2.473, 5.271, 10.856], [9.667, 3.14, 12.227], [2.5, 8.381, 8.067], [2.096, 2.129, 6.402], [8.59, 2.023, 6.203], [1.053, 7.109, 14.418], [5.71, 4.23, 5.43], [5.738, 3.947, 8.694], [0.808, 1.864, 14.487], [7.999, 6.085, 10.308], [6.454, 1.623, 13.434], [0.193, 0.418, 15.041], [1.685, 7.072, 7.531], [0.053, 6.23, 5.793], [9.991, 10.393, 5.92], [1.025, 9.971, 6.145], [0.241, 4.313, 11.946], [6.66, 10.376, 8.381], [6.28, 5.552, 6.217], [3.852, 8.416, 7.185], [5.303, 1.534, 5.129], [3.381, 3.003, 5.977], [5.571, 2.79, 7.555], [1.128, 8.597, 5.316], [1.128, 9.131, 11.904], [5.718, 0.02, 5.576], [2.946, 6.941, 5.226], [0.674, 3.11, 15.507], [8.031, 9.145, 17.582], [6.157, 9.261, 21.178], [7.792, 7.898, 19.244], [2.254, 8.422, 17.973], [6.154, 4.014, 21.179], [4.348, 8.57, 15.584], [7.907, 3.688, 22.99], [7.906, 8.94, 22.991], [4.404, 5.129, 21.473], [3.969, 3.846, 15.426], [0.88, 0.52, 19.17], [9.496, 1.47, 18.811], [9.655, 9.263, 21.174], [0.913, 1.246, 22.938], [7.905, 10.377, 21.464], [0.751, 4.427, 16.948], [2.715, 1.392, 18.755], [8.649, 6.592, 15.579], [9.658, 1.288, 20.983], [4.407, 1.246, 22.937], [2.653, 4.016, 21.18], [6.168, 10.111, 17.442], [9.472, 0.208, 17.287], [4.407, 10.376, 21.465], [4.304, 0.057, 19.324], [0.904, 3.686, 22.998], [8.684, 8.768, 15.55], [10.039, 8.346, 17.935], [6.156, 6.539, 20.988], [2.655, 7.792, 22.569], [7.948, 5.245, 19.323], [2.655, 2.539, 22.565], [4.14, 4.085, 17.383], [9.656, 2.542, 22.566], [4.642, 2.321, 18.229], [0.798, 9.628, 16.913], [0.901, 8.939, 22.992], [0.906, 5.127, 21.472], [9.522, 6.741, 18.98], [2.623, 5.553, 17.167], [2.658, 1.292, 20.977], [7.938, 0.083, 19.356], [2.745, 6.673, 18.833], [4.401, 3.686, 22.993], [6.26, 6.456, 18.745], [4.164, 9.253, 17.325], [9.659, 4.011, 21.178], [7.899, 1.249, 22.935], [0.91, 5.779, 19.282], [0.912, 6.499, 22.941], [0.904, 10.379, 21.464], [7.306, 7.195, 16.996], [2.66, 6.542, 20.985], [2.654, 9.267, 21.183], [9.655, 6.538, 20.988], [7.908, 6.498, 22.943], [0.29, 6.0, 15.354], [6.134, 1.096, 18.843], [6.154, 1.289, 20.979], [4.407, 8.936, 22.991], [6.157, 7.79, 22.57], [9.958, 3.253, 18.077], [7.569, 2.428, 18.358], [9.656, 7.794, 22.567], [4.318, 5.299, 19.315], [4.667, 7.681, 18.486], [6.154, 2.541, 22.563], [7.908, 5.128, 21.47], [4.406, 6.496, 22.947], [7.241, 6.173, 14.24], [2.226, 3.164, 17.99], [4.927, 1.041, 13.557], [9.026, 10.168, 14.31], [1.123, 8.501, 15.337], [4.622, 6.267, 14.462], [2.629, 0.252, 17.059], [4.468, 1.498, 10.645], [3.941, 2.675, 13.97], [3.816, 3.365, 12.206], [6.056, 4.843, 17.471], [6.285, 7.462, 10.801], [9.543, 5.646, 17.36], [10.419, 2.033, 13.133], [7.411, 4.325, 14.24], [3.032, 9.726, 13.836], [8.042, 4.1, 17.663], [7.633, 0.854, 14.177], [2.494, 6.917, 13.826], [8.269, 4.402, 15.84]]}, "structure_after_r2SCAN": {"cell_angstrom": [10.5, 10.5, 28.0], "elements": "O Si O Si O O O O O O Si O Si O O O O Si O Si O O O Si O O Si O O O O Si Si Si O O Si O Si O O O O O O O Si Si Si O Si O Si Si O Si O O O O Si O Si Si O O O O O O Si O O Hf O O O O O O O Hf O O Hf O O Hf Hf Hf Hf O O O O O Hf O O O O O Hf O Hf Hf Hf O Hf O Hf Hf O O O Hf O Hf Hf O O O O Hf O O O O O O Hf O O Hf O O Hf O O Hf Hf O O O O Ga O Sr O Sr Ga O O Sr O O Ga Sr Ga O O O", "tags": "100011000101101101011011100110011111000111001110001001111000010000000100112112122211122211122211212112212121122112112112212212222112221121122211111111111111111111", "positions_angstrom": [[1.246, 3.175, 9.934], [8.499, 0.38, 6.226], [6.005, 5.307, 7.818], [9.253, 5.872, 6.761], [2.129, 1.772, 13.948], [6.913, 3.626, 9.738], [2.183, 1.842, 8.006], [8.112, 10.235, 7.669], [0.698, 2.908, 6.086], [6.15, 9.26, 9.376], [9.8, 2.844, 6.933], [9.717, 8.034, 10.408], [0.977, 1.839, 9.1], [5.594, 0.103, 7.199], [0.1, 5.638, 9.648], [3.316, 10.209, 11.419], [1.512, 9.627, 7.675], [7.421, 2.246, 10.417], [10.091, 1.973, 8.27], [9.288, 6.624, 9.636], [4.796, 5.772, 11.838], [7.318, 10.379, 5.214], [6.859, 1.211, 9.32], [3.876, 4.685, 11.137], [6.502, 1.801, 11.714], [7.854, 5.862, 5.928], [1.434, 7.113, 5.911], [10.029, 7.494, 13.112], [2.519, 8.535, 9.663], [1.994, 0.681, 5.646], [9.397, 4.352, 7.299], [9.975, 8.601, 11.893], [2.004, 9.733, 10.668], [0.977, 4.657, 10.548], [8.893, 9.688, 12.381], [4.416, 4.082, 9.645], [5.011, 2.874, 6.011], [5.503, 6.865, 5.71], [4.252, 7.87, 5.718], [8.988, 2.382, 10.76], [5.846, 3.252, 13.865], [1.235, 0.52, 9.991], [9.069, 6.907, 8.024], [4.816, 9.271, 5.002], [8.203, 3.896, 12.645], [2.416, 5.318, 10.802], [9.503, 3.224, 12.088], [2.5, 8.381, 8.067], [2.096, 2.129, 6.402], [8.59, 2.023, 6.203], [0.766, 7.214, 14.208], [5.71, 4.23, 5.43], [5.738, 3.947, 8.694], [0.58, 1.964, 14.316], [7.992, 6.109, 10.339], [6.222, 1.732, 13.355], [0.002, 0.492, 14.846], [1.685, 7.072, 7.531], [0.053, 6.23, 5.793], [9.991, 10.393, 5.92], [1.025, 9.971, 6.145], [0.158, 4.342, 11.903], [6.66, 10.376, 8.381], [6.28, 5.552, 6.217], [3.852, 8.416, 7.185], [5.303, 1.534, 5.129], [3.381, 3.003, 5.977], [5.571, 2.79, 7.555], [1.128, 8.597, 5.316], [0.994, 9.222, 11.84], [5.718, 0.02, 5.576], [2.946, 6.941, 5.226], [0.349, 3.194, 15.316], [7.6, 9.343, 17.216], [5.698, 9.463, 20.818], [7.323, 8.091, 18.879], [1.838, 8.632, 17.76], [5.696, 4.216, 20.82], [4.009, 8.655, 15.391], [7.449, 3.89, 22.63], [7.448, 9.142, 22.631], [3.946, 5.33, 21.113], [3.616, 4.003, 15.143], [0.426, 0.71, 18.785], [9.036, 1.67, 18.435], [9.197, 9.464, 20.815], [0.455, 1.448, 22.578], [7.447, 10.579, 21.105], [0.344, 4.621, 16.653], [2.28, 1.585, 18.412], [8.341, 6.802, 15.2], [9.2, 1.49, 20.624], [3.949, 1.448, 22.577], [2.194, 4.217, 20.82], [5.732, 10.3, 17.119], [9.016, 0.433, 16.915], [3.948, 10.578, 21.106], [3.872, 0.252, 18.993], [0.445, 3.888, 22.638], [8.387, 8.946, 15.253], [9.598, 8.617, 17.726], [5.697, 6.74, 20.628], [2.197, 7.994, 22.21], [7.507, 5.433, 18.944], [2.197, 2.741, 22.205], [3.712, 4.272, 17.083], [9.198, 2.744, 22.206], [4.192, 2.504, 17.905], [0.398, 9.799, 16.675], [0.443, 9.141, 22.632], [0.447, 5.329, 21.112], [9.08, 6.95, 18.629], [2.216, 5.752, 16.831], [2.2, 1.494, 20.618], [7.5, 0.294, 19.002], [2.31, 6.849, 18.503], [3.943, 3.888, 22.634], [5.837, 6.666, 18.37], [3.758, 9.429, 17.081], [9.2, 4.213, 20.819], [7.44, 1.451, 22.575], [0.463, 5.942, 18.938], [0.453, 6.701, 22.582], [0.446, 10.58, 21.105], [6.927, 7.392, 16.612], [2.202, 6.744, 20.626], [2.196, 9.468, 20.823], [9.197, 6.74, 20.628], [7.449, 6.7, 22.583], [-0.009, 6.022, 15.015], [5.696, 1.294, 18.489], [5.696, 1.491, 20.619], [3.948, 9.138, 22.631], [5.698, 7.992, 22.21], [9.458, 3.487, 17.734], [7.1, 2.629, 17.982], [9.198, 7.996, 22.207], [3.881, 5.472, 18.977], [4.23, 7.864, 18.236], [5.695, 2.743, 22.203], [7.449, 5.33, 21.11], [3.948, 6.697, 22.587], [6.979, 6.416, 13.795], [1.791, 3.372, 17.718], [4.727, 1.118, 13.569], [8.809, 10.37, 14.077], [0.784, 8.537, 15.207], [4.313, 6.4, 14.276], [2.247, 0.423, 16.74], [4.338, 1.464, 10.361], [3.719, 2.757, 13.773], [3.679, 3.304, 11.986], [5.608, 5.069, 17.092], [6.33, 7.507, 10.956], [9.188, 5.926, 16.988], [10.141, 2.062, 13.003], [7.092, 4.561, 13.829], [2.746, 9.866, 13.732], [7.597, 4.299, 17.29], [7.418, 1.032, 14.142], [2.199, 7.073, 13.585], [7.848, 4.681, 15.501]]}, "run_times": ["melt and quench of 2 cells with the learned potential PET-MAD, 64 runs (162 atoms): 2,303 to 5,479 s each on 4 vCPUs (AMD EPYC, Intel Xeon).", "r²SCAN relaxation, 128 runs (162 atoms): 106 to 926 s each on 16 vCPUs (AMD EPYC, Intel Xeon).", "HSE06 single point, 4 runs (162 atoms): 407 to 569 s each on 16 vCPUs (AMD EPYC)."]}